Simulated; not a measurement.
{"formula": "Sc8IrAg2", "space_group": "C2/m", "property": "electric field gradients and quadrupole couplings", "method": {"name": "r²SCAN", "program": "dft", "known_error": "These runs use the DFT code's usual PAW data, as the ground state did."}, "notes": ["The gradients are for atoms at rest. Vzz is the tensor's principal value of largest size. A coupling is the size of eQVzz/h, for the isotope's tabulated quadrupole moment Q (Stone, IAEA, INDC(NDS)-0833, 2021). A site's number counts its element's sites in the structure's order.", "Spin–orbit coupling is left out, which can move the gradients at and beside Ir. In our tests it moved some heavy elements' by next to nothing, and Bi's in Bi₂Se₃ by over half.", "The gradients are those of the magnetic state, whose order, uneven filling of the orbitals or slight distortion can give a site a gradient or an asymmetry that the structure's symmetry forbids. Where it makes a site's atoms differ, the largest is given. An NQR line leaves out the hyperfine field of that order, which would split it."], "caution": "Some of these results are doubtful; see the notes after them.", "values": {"sites": {"Sc1": {"Vzz_1e21_V_per_m2": -2.95, "asymmetry": 0.83, "isotope": "45Sc", "quadrupole_coupling_size_MHz": 15.7, "highest_NQR_line_MHz": 3.11}, "Sc2": {"Vzz_1e21_V_per_m2": -2.92, "asymmetry": 0.02, "isotope": "45Sc", "quadrupole_coupling_size_MHz": 15.5, "highest_NQR_line_MHz": 3.32}, "Sc3": {"Vzz_1e21_V_per_m2": -1.53, "asymmetry": 0.07, "isotope": "45Sc", "quadrupole_coupling_size_MHz": 8.14, "highest_NQR_line_MHz": 1.74}, "Sc4": {"Vzz_1e21_V_per_m2": 2.16, "asymmetry": 0.73, "isotope": "45Sc", "quadrupole_coupling_size_MHz": 11.5, "highest_NQR_line_MHz": 2.32}, "Ir": {"Vzz_1e21_V_per_m2": -16.7, "asymmetry": 0.05, "Vzz_axis": "along b", "isotope": "191Ir", "quadrupole_coupling_size_MHz": 329, "highest_NQR_line_MHz": 165}, "Ag": {"Vzz_1e21_V_per_m2": -8.75, "asymmetry": 0.37}}}, "structure": {"cell": {"a": 16.027, "b": 4.864, "c": 6.421, "beta": 109.22}, "sites": [["Sc", "4i", 0.093, 0, 0.4358], ["Sc", "4i", 0.1616, 0, 0.9633], ["Sc", "4i", 0.305, 0, 0.7068], ["Sc", "4i", 0.4745, 0, 0.2113], ["Ir", "2a", 0, 0, 0], ["Ag", "4i", 0.3179, 0, 0.2978]], "relaxed_in": "r²SCAN", "starting_structure": "a calculated one from the Alexandria database"}, "ground_state": {"method": "r²SCAN", "program": "dft", "energy_above_hull_meV_per_atom": 12, "magnetic_order": "ferromagnetic", "kind_of_order_is_decided_in_this_method": false}, "notes_on_the_results": {"notes": ["By Löwdin's projections in the DFT code, Ir's d orbitals hold 8.10 electrons, and dxy + dx²−y² − (dxz + dyz)/2 − dz² is −0.03, with z along the axis of Vzz. These counts move charge from anions to cations, so they compare only between sites with like neighbours, and to about 0.03 electron. A positive imbalance makes Vzz more positive, but uneven p orbitals, which aren't counted, often outweigh it.", "The gradient at Ir is less sure than the known error says.", "At Sc1, Sc2, Sc3, Sc4 and Ag, a coarser mesh of k-points may change the gradient by up to a quarter, or by 0.04 × 10²¹ V/m² where it is small.", "Where the asymmetry is near 1, Vzz's sign and axis say little.", "The remaining notes are on the crystal's structure and ground state.", "The magnetic order is undecided, since the lowest states are too close to rank with confidence. DFT often gives a metal weak moments that the real one lacks, so this one's may not be real."]}, "run_times": {"this_property": ["r²SCAN single point with electric field gradients (11 atoms, 960 k-points, spin-polarised): 3.3 min on 16 vCPUs (Intel Xeon).", "r²SCAN single point with electric field gradients on a coarser k-mesh as a check (11 atoms, 384 k-points, spin-polarised): 59 s on 16 vCPUs (Intel Xeon).", "r²SCAN single point (11 atoms, 432 k-points, spin-polarised): 54 s on 16 vCPUs (AMD EPYC).", "Together these used 83 vCPU-minutes."]}}